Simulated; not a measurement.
{"film": "amorphous In–Zn oxide (In:Zn = 5:1)", "defect": "an oxygen vacancy", "method": "Plane-wave PAW DFT in VASP 6.6.1, with the potentials In_d, Ga_d_GW, Zn, O and H, at 450 eV, in a periodic amorphous cell of about 72 metal atoms, made self-consistent at the one k-point (¼, ¼, ¼). Each run begins with a rough one in PBEsol, which in a charged cell gives a BRMIX warning, as it starts from neutral atoms. Every run is a single point at a structure that r²SCAN relaxed in our DFT code, in a cell that a learned potential had quenched. A defect's structure is a minimum from a search about one site. It needn't be the lowest there, nor its charge the stable one. The cell has one defect for about 100 O, and a uniform background cancels any charge. Its O are matched to the perfect film's by the least movement, which also names any vacant site, and a distance from the defect is from the nearest of that site and its H. r²SCAN and LAK are meta-GGAs, and HSE06 is a screened hybrid. A shift is a core electron's binding energy, as XPS sees it, less its element's mean in the perfect cell. An initial-state shift has no hole, and is that of the depth of r²SCAN's 1s level, for the metals too. A shift with the hole comes from the cost in total energy of taking an electron from one atom's O 1s, In 3d, Ga 2p or Zn 2p shell and out of the cell, while the valence electrons relax, without spin, and the atoms and the other core electrons are held. That cost less the 1s level's depth is set against its mean over eight O, or two atoms of that metal, drawn at random from the perfect cell, and the difference is added to the initial-state shift. A defect's cell is aligned with the perfect one on the levels of the half of the atoms that lie furthest from the defect. The atoms described are any hydroxyl's O, the nearest metal to any H on metal and, where electrons are trapped, the nearby metal or pair of metals whose spheres gain most s electrons in r²SCAN. Beside an H, those must also match the metals that hold the electrons in our DFT code. If that leaves no O or no metal, the most changed one is added, which is that within 4 Å whose 1s level the defect moves most, up or down. In, Ga and Zn count as bonded to O within 2.65, 2.35 and 2.5 Å, and to H within 2.45, 2.2 and 2.25, and H to O within 1.3.", "film's_making": "The film is modelled by 7 cubic, periodic and stoichiometric cells of 174 atoms, with no surface and no hydrogen of their own. A learned potential cooled each from a melt, at 30 K/ps from 1,900 to 700 K, at no pressure. Most compositions were cooled more slowly, but those like this one then tend to crystallise. 1 more of this film's cells was dropped for beginning to crystallise. r²SCAN relaxed the cells to zero pressure, though a cube keeps a shear stress of about 1 GPa, and aged them: it put a vacancy (neutral, and +2) or a proton at each O, or a hydride beside each metal atom, relaxed, undid that and relaxed again, and kept any form that was over 0.04 eV lower with no O–O or metal–metal bond. A wider search can still find lower ones. A sputtered or ALD film isn't made so, and its structure may differ.", "known_errors": "An initial-state shift can have the wrong sign beside a defect: in our first 450 or so defects, r²SCAN's hole added 0.4 to 1.0 eV at a hydroxyl, and took 0.3 to 1.0 eV from a metal with trapped electrons, 0.2 ± 0.1 from a hydride's metal and 0.1 ± 0.2 from an O beside a vacancy. Beside a charged defect that was alone, with no free carriers, the shifts would be roughly 0.2 eV higher for each positive charge and lower for each negative one, which can be 100% of them, and that isn't added. The few drawn atoms leave the zero of the shifts with a hole unsure by about 0.04 eV, or 8% of a shift of 0.5 eV. In five defects' cells, a cutoff of 600 eV or four k-points moved r²SCAN's shifts by at most 0.01 eV, or 2% of their mean size. Between gases, such shifts were within about 5% of those of PySCF with all electrons, though each metal had only two or three gases. No larger cell was tried, and no second code has repeated a film.", "lab_check": "Against hydroxyls' measured O 1s shifts in eight crystalline hydroxides and oxyhydroxides, r²SCAN's were 14% (0.16 eV) off on average, mostly too small, which passes our bar of 25%. LAK's and HSE06's were 12% off. In amorphous InGaZnO₄, ZnGa₂O₄ and ZnAl₂O₄, seven separations of O 1s from a metal's line, less the same in that metal's own oxide, were 92% (0.23 eV) off in r²SCAN, which misses that bar, though the sources themselves scatter by 0.1 to 0.3 eV. The shifts of metal–metal bonds in GaSe and InSe had the right sign and were 33% too small, but are too few for a test. No shift at a vacancy or a hydride was checked.", "series": "XPS shifts: oxygen vacancies in amorphous In–Zn oxide (In:Zn = 5:1)", "cell": {"name": "cell 7, site 167", "atoms_with_no_defect": "In60 Zn12 O102", "side_Å": 13.26, "film's_density_g/cm³": 6.63}, "charge": "+2", "metals_about_the_vacant_site_in_the_perfect_film": "In3Zn", "atoms_within_4_Å_of_the_defect_or_described_below,_by_their_numbers_in_this_cell,_xyz_in_Å": "the vacant site: 0.00 0.00 0.00; O 132: -1.35 1.02 -1.00; Zn 61: -2.06 0.17 0.51; O 81: -1.28 -1.89 0.28; In 59: 1.05 0.56 2.11; O 160: 1.92 1.50 0.18; In 9: 0.53 -2.36 -0.70; In 43: 0.42 2.25 -1.17; O 74: -0.77 1.49 1.96; O 164: 2.13 -1.33 -1.60; In 58: -1.47 -0.10 -2.74; O 148: -0.77 -2.05 -2.41; O 82: 0.52 1.31 -3.03; O 84: -0.13 -1.04 3.22; In 25: 3.34 0.01 -0.71; O 104: -2.67 -0.34 2.28; O 152: 2.80 -0.42 2.17; O 126: 1.59 -3.10 1.08; In 5: -1.70 -2.34 2.32; O 105: -0.63 3.85 -0.24; In 53: -2.96 -2.48 -1.00; O 149: -3.91 -0.79 -0.02", "atoms": [{"line": "O 1s of atom 74", "is": "the most changed O within 4 Å", "neighbours_(and_how_many_O_each_metal_has)": "In at 2.04 Å (5 O), In at 2.12 Å (5 O), In at 2.27 Å (6 O), Zn at 2.35 Å (5 O)", "from_the_defect_Å": 2.58, "in_the_perfect_film": "In at 2.06 Å (5 O), In at 2.07 Å (6 O), In at 2.15 Å (6 O)", "moved_from_there_Å": 0.25, "initial-state_shift_in_r²SCAN_eV": 0.18, "of_which_the_change_from_the_perfect_film_eV": 0.59, "shift_with_the_hole_eV": {"r²SCAN": 0.08, "LAK": 0.07, "HSE06": 0.09}}, {"line": "In 3d of atom 59", "is": "the most changed metal within 4 Å", "neighbours": "O at 2.01, 2.04, 2.18, 2.28 and 2.31 Å; nearest metal Zn at 3.06 Å", "from_the_defect_Å": 2.42, "in_the_perfect_film": "O at 2.04, 2.07, 2.18, 2.28, 2.35 and 2.44 Å; nearest metal Zn at 3.14 Å", "moved_from_there_Å": 0.25, "initial-state_shift_in_r²SCAN_eV": 0.32, "of_which_the_change_from_the_perfect_film_eV": 0.52, "shift_with_the_hole_eV": {"r²SCAN": 0.23, "LAK": 0.22, "HSE06": 0.26}}], "other_atoms_within_4_Å": {"columns": "the atom (and its neighbours), its distance from the defect in Å, its initial-state shift in r²SCAN, and the change in that from the perfect film, in eV", "rows": ["O 132 (In2Zn, was In2Zn2) 1.97 -0.17 -0.50", "Zn 61 (5 O) 2.13 0.03 0.00", "O 81 (In3Zn) 2.30 0.31 0.55", "O 160 (In4) 2.45 0.66 0.48", "In 9 (5 O, was 6 O) 2.52 0.00 0.36", "In 43 (5 O) 2.57 0.07 -0.21", "O 164 (In3) 2.98 -0.21 0.32", "In 58 (5 O, was 4 O) 3.11 -0.11 -0.07", "O 148 (In4, was In3) 3.26 -0.12 0.32", "O 82 (In4, was In3) 3.34 -0.42 -0.10", "O 84 (In4) 3.39 0.27 0.08", "In 25 (5 O) 3.42 -0.10 0.09", "O 104 (In3Zn) 3.52 -0.17 -0.02", "O 152 (InZn2) 3.57 -0.34 0.16", "O 126 (In3Zn) 3.65 -0.27 0.07", "In 5 (5 O) 3.71 0.20 0.13", "O 105 (In4) 3.91 0.63 -0.04", "In 53 (6 O) 3.99 0.18 0.30", "O 149 (In2Zn2) 3.99 -0.33 -0.03"]}, "initial-state_shifts_in_r²SCAN_of_the_cell's_101_O": {"mean_change_from_the_perfect_film_of_the_13_within_4_Å_eV": 0.14, "greatest_eV": {"here": 0.79, "at_the_same_sites_in_the_perfect_film": 0.73}, "number_over_+0.8_eV": {"here": 0, "at_the_same_sites_in_the_perfect_film": 0}}, "rough_addition_to_the_shifts_beside_the_defect_if_it_were_alone,_with_no_background_or_free_carriers,_as_a_point_charge_in_the_film's_calculated_static_permittivity_eV": 0.33, "mean_seconds_for_one_hole_on_16_vCPUs,_with_the_last_two_starting_from_r²SCAN's_orbitals": {"the start in PBEsol": 201, "r²SCAN": 286, "LAK": 400, "HSE06": 1894}, "run_times": ["r²SCAN ground state, with core levels and field gradients, in VASP, 2 runs (173 to 174 atoms): 448 to 468 s each on 16 vCPUs (Intel Xeon).", "single points with a core hole in r²SCAN, then LAK, then HSE06, in VASP, 2 runs (173 atoms): 2,487 to 3,076 s each on 16 vCPUs (AMD EPYC, Intel Xeon).", "LAK ground state, with core levels and field gradients, in VASP (173 atoms): 1,020 s on 16 vCPUs (AMD EPYC).", "HSE06 ground state, with core levels and field gradients, in VASP (173 atoms): 2,720 s on 16 vCPUs (AMD EPYC)."]}